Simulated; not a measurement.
{"formula": "Sr11Ir4O24", "space_group": "I4_1/a", "property": "lattice thermal conductivity", "of": {"temperature_K": 300}, "method": {"name": "the phonons' Boltzmann equation with three-phonon, four-phonon and isotope scattering but none by electrons or spins, and wave-like tunnelling between branches, on forces from r²SCAN", "program": "The DFT code, phono3py 4.13 and FourPhonon 1.3, with our own scripts for the force constants", "known_error": "In our test on six metals, against the lattice's part in published calculations that have the electrons' scattering, three came within 15% and three were about 2 to 4 times too high, and four carbides and nitrides that we checked for their high values were 4 to 9 times too high."}, "notes": ["The crystal is taken as perfectly ordered, and any mixing of its elements on one kind of site, as in a solid solution, would usually lower the conductivity, and greatly if their masses differ widely.", "The conductivity is a mean over directions, for the perfect lattice as it is at 0 K, whether or not that survives to this temperature.", "The force constants were fitted to the forces in 36 randomly displaced supercells, without the long-range forces of Born charges, which need a gap.", "In r²SCAN the crystal has no gap, or one of under 0.1 eV. Heat that electrons carry, which is most of a good metal's, is left out, and so is their scattering of phonons. In our test, InAs, InSb and black phosphorus, whose calculated gaps are under 0.1 eV, came within 13% of their measured conductivities. Cu, TiC and θ-TaN came within 15% of the lattice's part in published calculations that have that scattering, but W was 4 times as high. Al was about 2 to 3.5 times as high as published even without it. TiN, HfN, TaC and NbC, which were checked for their high values, were 4 to 9 times as high as published lattice parts.", "The strongest bonds set the cubic forces' share, which says little of a loosely held atom.", "The carriers' medians are weighted by the heat that each mode carries, and that of the free path needn't be the product of the other two. These medians follow whichever modes still carry the heat, so more scattering can raise them.", "Branches are counted from the lowest at each wavevector.", "The phonons' mesh has 150 wavevectors, and a listed mode's share of the heat is that of all its equivalent wavevectors together. The modes nearest Γ also stand for the longer waves that the mesh misses, so their shares, and those of the lowest frequencies, depend on the mesh.", "Tunnelling between branches is in the conductivity, and is left out of the shares of the heat and of the medians.", "An element's sites are numbered in the order in which the structure lists them.", "The heat capacity and the diffusivity too are the vibrations' alone.", "The supercells' electrons are smeared by 0.2 eV, which weakens any anomaly that comes from the Fermi surface.", "Wavevectors q are in the reciprocal axes of the conventional cell.", "The values leave out spin–orbit coupling.", "The remaining notes are on the crystal's structure and ground state.", "Without a U, r²SCAN can turn an insulating oxide or halide with moments into a metal.", "The magnetic orders were compared without spin–orbit coupling, which is strong on Ir, and can change which is lowest.", "r²SCAN can give a metal moments that are too large, or that the real one lacks, and can choose the wrong order."], "caution": "Some of these results are doubtful; see the notes after them.", "values": {"conductivity_W_per_m_K": 1.1, "conductivity_by_axis_W_per_m_K": {"a": 1.1, "b": 1.1, "c": 0.98}, "isotopically_pure_conductivity_W_per_m_K": 1.1, "conductivity_in_100_nm_grains_W_per_m_K": 0.91, "conductivity_by_axis_within_one_100_nm_grain_W_per_m_K": {"a": 0.94, "b": 0.94, "c": 0.85}, "frequency_below_which_heat_is_carried_in_100_nm_grains_cm-1": {"50%": 35, "90%": 166}, "percent_of_heat_by_the_lowest_three_branches_in_100_nm_grains": 63, "lattice_thermal_diffusivity_mm2_per_s": 0.44, "isochoric_heat_capacity_MJ_per_m3_K": 2.41, "heat_carriers": {"median_free_path_nm": 32, "median_speed_km_per_s": 2.6, "median_lifetime_ps": 9.8, "percent_of_heat_capacity_that_carries_half_the_heat": 0.15}, "frequency_below_which_heat_is_carried_cm-1": {"50%": 30, "90%": 134}, "percent_of_heat_by_frequency_cm-1": {"0 to 50": 73, "50 to 100": 13, "100 to 150": 6, "150 to 200": 2, "200 to 250": 1, "250 to 300": 0, "300 to 350": 0, "350 to 400": 1, "over 400": 4}, "percent_of_heat_by_branch": {"1": 26, "2": 26, "3": 21, "4": 1, "5": 3, "6": 2, "7 to 234": 22}, "modes_that_carry_the_most_heat": [{"branch": 3, "at": "q = (1/5, 0, 0)", "equivalent_wavevectors": 4, "frequency_cm-1": 30, "speed_km_per_s": 5.1, "lifetime_ps": 14, "percent_of_heat": 10.4}, {"branch": 1, "at": "q = (1/5, 0, 0)", "equivalent_wavevectors": 4, "frequency_cm-1": 15, "speed_km_per_s": 2.6, "lifetime_ps": 33, "percent_of_heat": 6.6}, {"branch": 3, "at": "q = (1/5, 1/5, 0)", "equivalent_wavevectors": 4, "frequency_cm-1": 41, "speed_km_per_s": 4.8, "lifetime_ps": 11, "percent_of_heat": 6.2}, {"branch": 2, "at": "q = (1/5, 0, 0)", "equivalent_wavevectors": 4, "frequency_cm-1": 16, "speed_km_per_s": 2.7, "lifetime_ps": 28, "percent_of_heat": 5.9}, {"branch": 2, "at": "q = (1/5, 0, 1/3)", "equivalent_wavevectors": 8, "frequency_cm-1": 24, "speed_km_per_s": 2.6, "lifetime_ps": 14, "percent_of_heat": 5.6}, {"branch": 1, "at": "q = (1/5, 0, 1/3)", "equivalent_wavevectors": 8, "frequency_cm-1": 24, "speed_km_per_s": 2.6, "lifetime_ps": 13, "percent_of_heat": 5.2}, {"branch": 1, "at": "q = (0, 0, 1/3)", "equivalent_wavevectors": 2, "frequency_cm-1": 19, "speed_km_per_s": 2.6, "lifetime_ps": 24, "percent_of_heat": 3.2}, {"branch": 2, "at": "q = (0, 0, 1/3)", "equivalent_wavevectors": 2, "frequency_cm-1": 19, "speed_km_per_s": 2.6, "lifetime_ps": 24, "percent_of_heat": 3.2}], "heat_capacity_weighted_anharmonic_linewidth_percent_of_frequency": 4.8, "cubic_forces_at_classical_thermal_displacements_percent_of_harmonic": 17, "four_phonon_percent_of_heat_carrying_phonons_scattering": 10, "tunnelling_percent_of_conductivity": 46}, "structure": {"origin_choice": 2, "cell": {"a": 11.691, "c": 16.074}, "sites": [["Sr", "4a", 0, 0.25, 0.125], ["Sr", "8e", 0, 0.25, 0.3622], ["Sr", "16f", 0.0261, 0.0383, 0.7182], ["Sr", "16f", 0.2058, 0.014, 0.1367], ["Ir", "8c", 0, 0, 0], ["Ir", "8d", 0, 0, 0.5], ["O", "16f", 0.0121, 0.4753, 0.1183], ["O", "16f", 0.0785, 0.4229, 0.5864], ["O", "16f", 0.0957, 0.1269, 0.4772], ["O", "16f", 0.1061, 0.4346, 0.4221], ["O", "16f", 0.1135, 0.1166, 0.998], ["O", "16f", 0.1207, 0.3856, 0.9815]], "relaxed_in": "r²SCAN", "starting_structure": "a guess, made by putting other elements into another crystal's structure, and relaxing or resizing it with learned potentials"}, "ground_state": {"method": "r²SCAN", "program": "dft", "energy_above_hull_meV_per_atom": 0, "magnetic_order": "ferrimagnetic", "kind_of_order_is_decided_in_this_method": false}, "notes_on_the_results": {"notes": ["The forces are those of the ferrimagnetic state that was calculated, at 0 K. Its spins then have less symmetry than the crystal, so the fit averages the force constants over their domains, and misses the harmonic forces by 2.1%. Heat that the spins carry is left out, and so is their scattering of phonons. That scattering would lower the lattice's part, above all where the spins are disordered.", "The conductivity would be 8% higher without four-phonon scattering, and unchanged in the relaxation-time approximation.", "Our own correction for the longest sound waves, which phono3py's mesh samples poorly, gives 12% of the conductivity.", "The grains' walls are taken to scatter every phonon. The conductivity in grains includes 0.49 W/(m K) of tunnelling, which was calculated again with the walls' scattering added to the modes' widths. The values by axis within one grain include tunnelling.", "Tunnelling isn't calculated again for the mean values without four-phonon scattering and with one isotope of each element, but is held at 0.49 W/(m K).", "By the fitted force constants, the lowest optical mode at Γ is 42 cm⁻¹, moving the atoms mostly along c, with 93% of its kinetic energy on Sr (85% on Sr1); and the lowest mode of the waves that double the cell, at q = (1/2, 0, 1/2), is 42 cm⁻¹, with 80% of its kinetic energy on Sr (60% on Sr1) and 13% on Ir. A mode can be low because its atoms are heavy, so these shares needn't show which atom is held most loosely.", "At 300 K its phonons are strongly damped. Heat then also shifts their frequencies, which is left out, and can change the value by a third or more.", "A separate calculation of its harmonic spectrum, by frozen waves, found no imaginary mode at its own wavevectors.", "The remaining notes are on the crystal's structure and ground state.", "The magnetic order is undecided, since the lowest states are too close to rank with confidence.", "In its magnetic order, a distortion shifts atoms by up to 0.02 Å, which is averaged out in the structure that is given."]}, "run_times": {"this_property": ["Drawing of randomly displaced supercells: 9 s on 4 vCPUs (Intel Xeon).", "r²SCAN single point, 26 runs (spin-polarised): from 11 min (390 atoms, 6 k-points) to 39 min (390 atoms, 12 k-points) on 32 vCPUs (Intel Xeon), summing to 7.5 h.", "r²SCAN single point, 14 runs (spin-polarised): from 5.2 min (234 atoms, 9 k-points) to 31 min (312 atoms, 6 k-points) on 16 vCPUs, summing to 3.6 h.", "phono3py and FourPhonon, phonon Boltzmann transport with three-phonon scattering and randomly sampled four-phonon processes, after a fit of force constants to given forces (78 atoms, 150 three-phonon q-points): 50 min on 32 vCPUs (Intel Xeon).", "Together these used 324 vCPU-hours."]}}